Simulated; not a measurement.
{"material": "Pnma SrZrO₃(010) on Fm-3m Pt(100)", "what": "A dielectric film's permittivity, and the inverse capacitance of its ideal interface, calculated in r²SCAN+rVV10", "check_against_measurements": "The interface capacitance from this method failed its check against measurements, so it is only an ideal, abrupt interface's and shouldn't be taken for a real device's. On six measured capacitors it did worse than guessing, being about 60 m²/F too low for two of amorphous Al₂O₃, for which sapphire stood in, and from 7 too low to 9 too high for the others. The permittivities were far better than guessing, but also missed the bars that were set beforehand: the static one through a few crystals with soft modes, and the electronic one narrowly.", "cell": {"method": "Both lattices are from r²SCAN+rVV10 in VASP, and the electrode is strained to fit the film. This is the pair's smallest fit, whose faces needn't be those that would grow. The learned potential PET-MAD, with D3's dispersion, relaxed 32 placings and chose the endings and how the two lie. r²SCAN+rVV10 in our DFT code then relaxed the stack to 0.01 eV/Å, within any symmetry that it nearly had, and with the electrode's last 3 Å held where that potential left it. The DFT runs have no spin. It wasn't searched for unstable modes, and nothing tests whether the two would react.", "film": {"bulk_lattice_lengths_A": [5.826, 8.203, 5.782], "atoms": 70, "thickness_between_outer_atoms_A": 26.7, "plane_at_the_interface_before_relaxing": "2 Zr and 2 O"}, "electrode": {"bulk_lattice_lengths_A": [3.935, 3.935, 3.935], "atoms": 20, "thickness_between_outer_atoms_A": 7.3, "plane_at_the_interface_before_relaxing": "4 Pt", "strain_in_the_plane": "+4.7% and +3.9%"}, "shortest_distance_across": "2.07 Å, from the electrode's Pt to the film's O"}, "definitions": "The permittivity is along the film's normal. For a film of thickness t, 1/C per area is t/(ε ε₀) plus this one interface's inverse capacitance, and a capacitor's other interface adds its own. t counts from where the film would begin if all its atoms had the density of its middle, and each Å by which that plane is moved into the film adds 11.29/ε m²/F. A negative value only means that the film acts thinner than t. The added oxide thickness is the same quantity in Å of SiO₂. The electrode's imperfect screening is included. A small part of that, the Fermi level's rise within its bands, was worked out from its levels outside the program. Here t counts from 0.93 Å above the electrode's highest atom. Our DFT code's own output counts t from the input's dielectric_boundary, midway between the two sides, and lacks that small part, so it prints another value.", "with_relaxed_ions": {"method": "r²SCAN+rVV10, on 5×5 k-points with 0.15 eV of Gaussian smearing. A charged sheet over the film draws in 3×10¹² electrons per cm², and the values come from a straight line through the potential's change in the film. The ions relax in its field, at 0 K, with the film free along its normal and in shear but clamped in its plane. Constant forces cancel those that the first relaxation left.", "program": "Our DFT code (PAW, 500 eV)", "known_error": "The permittivity was a median of 4% from measurements at room temperature, on 39 crystals, but four of the five measured above 30 came out 18 to 110% too high. The inverse capacitance failed its check, and in trials on about 40 stacks a thicker film, a tighter relaxation or an electrode's finer k-mesh moved it by up to 0.8 m²/F, but for one that then fell into another structure.", "warnings": ["Some of these results are doubtful; see the notes after them."], "errors_from_the_lines_bend_and_any_leak_alone": {"permittivity": 0.3, "inverse_capacitance_m2_per_F": 0.04}, "static_permittivity": 34.5, "inverse_interface_capacitance_m2_per_F": -0.1, "added_oxide_thickness_A": 0.0, "notes_on_the_results": {"warnings": ["So high a permittivity rests on a soft mode, and is very sensitive to the lattice and the temperature."]}}, "with_frozen_ions": {"method": "r²SCAN+rVV10, on 5×5 k-points with 0.15 eV of Gaussian smearing. A charged sheet over the film draws in 3×10¹² electrons per cm², and the values come from a straight line through the potential's change in the film. The ions are frozen.", "program": "Our DFT code (PAW, 500 eV)", "known_error": "The permittivity was 5% too high on average, against 36 measured crystals. This inverse capacitance wasn't compared with measurements. A k-mesh twice as fine moved it by up to 0.3 m²/F on ten electrodes. VASP repeated it within 0.5 on five of the six stacks that had a value in both codes.", "errors_from_the_lines_bend_and_any_leak_alone": {"permittivity": 0.008, "inverse_capacitance_m2_per_F": 0.08}, "electronic_permittivity": 4.25, "inverse_interface_capacitance_m2_per_F": -2.4, "added_oxide_thickness_A": -0.8}, "bulk_crystal": {"method": "The dielectric response of the film's bulk crystal in r²SCAN+rVV10, along the film's normal, at 0 K and in a fixed cell", "program": "our DFT code", "known_error": "Against measurements, the electronic value was 5% too high on average (41 crystals). The static one was a median of 5% off (43), but up to 60% too high where a mode is soft, and over three times too high in rutile.", "pressure_at_this_lattice_GPa": -0.5, "static_permittivity": 36.0, "electronic_permittivity": 4.25}, "structure": {"about": "As relaxed above. The first 70 atoms are the film's.", "cell_in_the_plane_A": [[5.782, 0.0], [0.0, 5.826]], "symbols": "Sr Sr O O O O Zr Zr O O Sr Sr O O O O Zr Zr O O Sr Sr O O O O Zr Zr O O Sr Sr O O O O Zr Zr O O Sr Sr O O O O Zr Zr O O Sr Sr O O O O Zr Zr O O Sr Sr O O O O Zr Zr O O Pt Pt Pt Pt Pt Pt Pt Pt Pt Pt Pt Pt Pt Pt Pt Pt Pt Pt Pt Pt", "positions_A": "3.01 0.21 41.93; 5.66 3.12 41.93; 3.26 2.71 42.08; 5.41 5.62 42.08; 1.15 1.72 40.33; 1.74 4.63 40.33; 0.01 -0.01 40.08; 2.87 2.90 40.08; 4.61 4.06 39.79; 4.06 1.14 39.79; 2.91 5.61 37.97; 5.76 2.70 37.97; 2.48 2.99 38.00; 0.41 0.07 38.00; 4.12 1.21 36.26; 4.55 4.12 36.26; 2.89 2.88 35.95; 0.00 -0.03 35.95; 1.66 4.55 35.64; 1.23 1.64 35.64; 2.85 0.15 33.90; 0.04 3.06 33.90; 3.32 2.77 33.90; 5.35 5.68 33.90; 1.24 1.63 32.18; 1.65 4.55 32.18; 0.00 -0.03 31.85; 2.89 2.88 31.85; 4.54 4.13 31.53; 4.13 1.22 31.53; 2.93 5.62 29.81; 5.74 2.70 29.81; 2.45 2.99 29.81; 0.43 0.08 29.81; 4.13 1.22 28.09; 4.54 4.13 28.09; 2.89 2.88 27.76; 0.00 -0.03 27.76; 1.65 4.55 27.44; 1.24 1.63 27.44; 2.85 0.15 25.71; 0.04 3.06 25.71; 3.33 2.78 25.72; 5.34 5.69 25.72; 1.24 1.64 23.99; 1.65 4.55 23.99; 0.00 -0.03 23.67; 2.89 2.89 23.67; 4.55 4.13 23.35; 4.12 1.22 23.35; 2.93 5.62 21.61; 5.74 2.71 21.61; 2.46 3.00 21.62; 0.42 0.08 21.62; 4.12 1.22 19.88; 4.55 4.14 19.88; 2.88 2.88 19.58; 0.01 5.79 19.58; 1.66 4.57 19.29; 1.22 1.65 19.29; 2.90 0.08 17.53; 5.77 3.00 17.53; 3.30 2.84 17.52; 5.37 5.75 17.52; 1.40 1.49 16.03; 1.49 4.41 16.03; 0.09 0.00 15.52; 2.80 2.91 15.52; 4.38 4.32 15.38; 4.29 1.41 15.38; 4.34 4.36 6.00; 5.78 2.90 7.78; 4.34 4.36 9.55; 5.74 2.89 11.37; 4.34 4.35 13.32; 1.44 4.36 6.00; 2.89 2.90 7.78; 1.44 4.36 9.57; 2.95 2.90 11.36; 1.44 4.36 13.13; 4.34 1.45 6.00; 5.78 5.81 7.78; 4.33 1.44 9.55; 5.72 5.81 11.36; 4.33 1.43 13.32; 1.44 1.45 6.00; 2.89 5.81 7.78; 1.44 1.44 9.57; 2.93 5.81 11.37; 1.45 1.44 13.13"}, "run_times": ["structure search with the learned potential PET-MAD and D3 (90 atoms): 122 s on 16 vCPUs (Intel Xeon).", "r²SCAN+rVV10 relaxation of the stack in our DFT code (90 atoms): 315 s on 16 vCPUs (AMD EPYC).", "r²SCAN+rVV10 gating of the stack with frozen ions in our DFT code (90 atoms): 520 s on 16 vCPUs (AMD EPYC).", "r²SCAN+rVV10 gating of the stack with relaxed ions in our DFT code (90 atoms): 945 s on 32 vCPUs (AMD EPYC).", "r²SCAN+rVV10 dielectric response of the bulk crystal in our DFT code (20 atoms): 129 s on 16 vCPUs (AMD EPYC)."]}